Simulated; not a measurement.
{"formula": "ScRu3Al2", "space_group": "Cmmm", "property": "optical response and colour of a metal", "method": {"name": "r²SCAN", "program": "dft", "known_error": "In our tests on 21 metals, its reflectance near 633 nm missed the measured one by 4 percentage points in the median, but by 19 to 28 in copper, TiN and AuAl₂, and in an earlier test by 38 in VN."}, "notes": ["The spectrum is that of independent particles, without local fields or spin–orbit coupling. The free electrons' damping isn't calculated, but taken as 0.1 eV. The transitions between bands are smeared by 0.1 eV, and their lifetimes, which would smooth peaks and dips, are left out.", "A reflectance is a flat surface's at normal incidence, and the colour is that of its mirror reflection in daylight. They and ε are means over polarisations. The film is free-standing and has that mean ε, and the sunlight is AM1.5G. The sphere is far smaller than the wavelength, and a value for a range is a mean over photon energy. The dip is the lowest clear local minimum from 390 to 750 nm, and its place is only rough.", "These are the figures of the magnetic order that is given, and can change much with that order. The plasma energy and colour can be far off if the moments are false.", "The lowest plasmon is taken as the first energy at which ε₁ rises through zero with an ε₂ under 2, or under 5 if that zero is sharp. The strongest peak of energy loss can lie far higher. Over 8 eV ε₁ often grazes zero, so the plasmon can be many eV wide, and another zero could have counted. Its energy hasn't been tested against measurement."], "caution": "The crystal's structure or ground state is in some doubt; see the notes after the results.", "structure": {"cell": {"a": 4.302, "b": 12.923, "c": 3.088}, "sites": [["Sc", "2a", 0, 0, 0], ["Ru", "2c", 0.5, 0, 0.5], ["Ru", "4j", 0, 0.1775, 0.5], ["Al", "4i", 0, 0.3367, 0]], "relaxed_in": "r²SCAN", "starting_structure": "a calculated one from the Alexandria database"}, "values": {"unscreened_plasma_energy_of_free_electrons_eV": 5.25, "least_unscreened_plasma_energy_over_polarisations_eV": 4.5, "polarisation_of_plasmon_and_onset": "along c", "lowest_plasmon_eV": 17.57, "interband_onset_eV": null, "reflectance_percent": {"450 nm": 39, "550 nm": 37, "633 nm": 43, "650 nm": 44}, "permittivity_at_633_nm": {"ε1": -0.31, "ε2": 11}, "dip_in_reflectance": {"wavelength_nm": 520, "reflectance_percent": 37}, "interband_ε2": {"0.5 eV": 67, "0.75 eV": 40, "1 eV": 25, "1.25 eV": 17, "1.5 eV": 12, "2 eV": 10, "3 eV": 12, "5 eV": 11}, "plasmonic_quality_−ε1/ε2_at_633_nm": 0.03, "colour_CIELAB": {"L*": 68, "a*": 5, "b*": -1, "C*": 5}, "sunlight_absorbed_by_an_opaque_piece_percent": 42, "daylight_through_a_10_nm_film_percent": 40, "width_of_hyperbolic_range_eV": 0.0, "absorption_of_a_small_sphere_in_water_um2_per_um3": {"400 to 700 nm": 16, "700 to 1350 nm": 8.1}, "mean_interband_ε2_from_800_to_2500_nm": 29}, "ground_state": {"method": "r²SCAN", "program": "dft", "energy_above_hull_meV_per_atom": 9, "magnetic_order": "ferromagnetic", "kind_of_order_is_decided_in_this_method": false}, "notes_on_the_results": {"notes": ["The DFT code found the electrons' ground state again for the spectrum, with its own PAW datasets, at the structure that an earlier build had relaxed. Its warning of lost_moment is only that some moments ended smaller than they began. We checked that they keep the ground state's order, and roughly its sizes. The spectrum's ε₁ includes, at each photon energy, the part from the empty bands above those that are summed, and from the atoms' cores where their datasets allow that.", "The free electrons' plasma energy is 5.25 eV (4.8 along a, 4.5 along b and 6.3 along c). The plasmon is given for light polarised along c, where the crystal conducts best. That polarisation's ε₁ first rises through zero at 1.80 eV, but with an ε₂ of 6.6 that is too damped to count as a plasmon. The lowest zero that is sharp, or has little loss, is the plasmon at 17.57 eV.", "Up to 8 eV, the mean ε₂ of the transitions between bands has a local peak of 15 at 3.6 eV. For light polarised along c, the ε₂ of the transitions between bands is already over 1 at 0.3 eV, the lowest energy that is looked at, so no onset is given. A clear window, in which it stays under 1 just above the plasmon, is looked for only where the plasmon lies under 5 eV.", "At 633 nm, by axis, ε is −2.0 + 11i along a, −1.3 + 13i along b and 2.4 + 8.0i along c. Depending on the polarisation, it reflects 48% along a, 48% along b and 34% along c, a contrast of 15 points by the unrounded values.", "Between 0.5 and 5 eV, a small sphere of it in water absorbs with its most prominent peak at 1.68 eV, where its cross-section for each volume is 19 μm² per μm³ and ε is −3.0 + 5.7i for the polarisation that absorbs most. By 5 eV that cross-section has risen further, to 50. The sphere's plasmon needs ε₁ near −3.5 and a small ε₂.", "From 4.02 eV to 4.70 eV, ε₁ is negative for one polarisation and positive for another, and that is the widest of several such stretches. But to count as hyperbolic it has to be larger in size than ε₂ in both, and no such range is 0.05 eV wide. Within that stretch it comes nearest at 4.54 eV, where ε is −1.6 + 13i along a, 1.5 + 13i along b and −0.89 + 12i along c.", "The remaining notes are on the crystal's structure and ground state.", "The magnetic order is undecided, since the lowest states are too close to rank with confidence. DFT often gives a metal weak moments that the real one lacks, so this one's may not be real."]}, "run_times": {"this_property": ["r²SCAN single point with independent-particle optics (6 atoms, 1,080 k-points, 49 empty bands, k·p interpolation between 540 of the k-points, spin-polarised): 1.9 min on 16 vCPUs (Intel Xeon)."]}}